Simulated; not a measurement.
{"formula": "Sc2GeBr2", "space_group": "R-3m", "property": "orbital make-up of the electronic states", "method": {"name": "r²SCAN+rVV10, with Löwdin's projections of the states", "program": "our DFT code", "known_error": "In our tests on 61 crystals, our DFT code and VASP agreed within 0.05 eV on a centre and 1 point on a share nine times in ten, but another choice of orbitals often changes a share by 10 to 60% of itself, and typically moves a centre by 0.1 eV, or by 0.3 for an early metal's d and 0.7 for a metal's p."}, "notes": ["Our DFT code projects the states on free atoms' orbitals, made orthogonal by Löwdin's method, and our own script averages over energy, so counts and shares are approximate.", "A shell's centre is the mean energy of the middle 80% of its filled states, over all its element's atoms, and its marks are the means around their 10% and 90% points. Its count includes its share of the bonds, so a formally empty shell has one too.", "Energies are from the valence-band top, and states are counted down to −17 eV. A shell may have gaps between its marks, so its centre is a mean and needn't be a level. Weight in a distant band can pull a mark far out, and the centre too.", "The shares of the highest filled and the lowest empty state are means over any states that are degenerate with them. Those within 0.3 eV can differ, since a flatter band nearby can outweigh that state.", "The rest of the states lies in shells that aren't named, such as most elements' outer s, or in no orbital, as between the atoms. Most metals' empty p shells aren't projected on, so their neighbours' counts and shares take in part of that weight.", "The d shell of Sc is wide enough to take in part of the neighbours' states, so its weight in the filled states can be too high.", "These states are calculated without spin–orbit coupling, which would split Br 4p."], "caution": "The crystal's structure or ground state is in some doubt; see the notes after the results.", "structure": {"cell": {"a": 3.855, "c": 28.653}, "sites": [["Sc", "6c", 0, 0, 0.3861], ["Ge", "3a", 0, 0, 0], ["Br", "6c", 0, 0, 0.222]], "relaxed_in": "r²SCAN+rVV10", "starting_structure": "a calculated one, made by putting other elements into a structure from the Materials Project or the Crystallography Open Database and relaxing it with the learned potential PET-OMat"}, "values": {"filled_shells": {"Sc 3d": {"electrons_per_atom": 1.7, "centre_eV": -2.56, "lower_mark_eV": null, "upper_mark_eV": -0.6}, "Ge 4s": {"electrons_per_atom": 1.4, "centre_eV": -8.23, "lower_mark_eV": -9.0, "upper_mark_eV": -6.6}, "Ge 4p": {"electrons_per_atom": 3.4, "centre_eV": -1.72, "lower_mark_eV": -3.8, "upper_mark_eV": -0.7}, "Br 4p": {"electrons_per_atom": 5.4, "centre_eV": -4.56, "lower_mark_eV": -5.5, "upper_mark_eV": -3.5}}, "shares_within_0.3_eV_of_the_valence_band_top_percent": {"Sc 3d": 51, "Ge 4p": 39, "Br 4p": 9, "the rest": 1}, "shares_within_0.3_eV_of_the_conduction_band_bottom_percent": {"Sc 3d": 89, "Br 4p": 4, "Ge 4p": 3, "the rest": 4}, "shares_of_the_highest_filled_state_percent": {"Sc 3d": 48, "Ge 4p": 38, "Br 4p": 13}, "shares_of_the_lowest_empty_state_percent": {"Sc 3d": 92, "Br 4p": 4, "the rest": 4}}, "ground_state": {"method": "r²SCAN+rVV10", "program": "our DFT code", "energy_above_hull_meV_per_atom": 0, "magnetic_order": "none"}, "notes_on_the_results": {"notes": ["Part of Sc 3d lies far down, among the s bands, which pull its lower mark down to −7.2 eV, so that isn't given as a value.", "The remaining notes are on the crystal's structure and ground state.", "In r²SCAN+rVV10, a gap as narrow as this crystal's is often half the real one, or less."]}, "run_times": {"this_property": ["Our DFT code, r²SCAN+rVV10 single point with density of states (5 atoms, 11×11×11 k-mesh, 17×17×17 k-mesh for the density of states): 10 s on 16 vCPUs (AMD EPYC)."]}}